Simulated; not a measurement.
{"formula": "ScRh4Zn3", "space_group": "R-3m", "property": "relaxed structure and formation energy", "method": {"name": "r²SCAN", "program": "dft", "known_error": "On alloys and other crystals with few anions or none in our tests, it missed measured formation enthalpies by 0.05 eV per atom and volumes by 1.5% on average. Its competing phases and elements may have used any of our builds. Put on one zero, their energies agreed within 0.13 meV per atom in nine of ten, but about one magnetic run in fifty ended in another state."}, "notes": ["A learned potential took the relaxation's first steps, and DFT finished it. No distortion of lower symmetry was looked for, except any that an order of spins or orbitals brings, so the crystal may be unstable against one.", "The hull is built from a list of measured and predicted phases of these elements, in the same method. Most of those were relaxed by a learned potential and then loosely by DFT, which in a few left the potential's cell as it was.", "In our tests the cohesive energies of 22 transition metals missed by 0.4 eV per atom on average, and a compound carries its elements' errors in proportion.", "The states at the Fermi level are averaged over about 0.1 eV.", "A label such as Rh1 counts that element's sites, in the structure's order.", "The formation energy is relative to hcp Sc (ferromagnetic in r²SCAN, unlike the real metal; the moments lower that metal by about 40 meV per Sc atom), fcc Rh and hcp Zn.", "Our list of phases has no other structure of this formula, so none was compared."], "values": {"formation_energy_eV_per_atom": -0.643, "energy_above_hull_meV_per_atom": 3, "cohesive_energy_eV_per_atom": 4.42, "band_gap_eV": 0.0, "states_at_fermi_level_per_eV_per_atom": 0.43, "unenhanced_sommerfeld_coefficient_mJ_per_K2_per_mol_of_atoms": 1.02, "density_g_per_cm3": 9.68, "volume_Å3_per_atom": 14.0, "magnetic_order": "none", "dimensions_of_bonding": 3, "is_polar": false, "nearest_neighbours_Å": {"Rh–Zn": 2.56, "Sc–Rh": 2.65}, "neighbours": {"Sc": "8 Rh (6 at 2.65 and 2 at 2.68 Å) and 6 Zn at 3.03 Å", "Rh1": "7 Zn (1 at 2.58, 3 at 2.61 and 3 at 2.65 Å), 1 Sc at 2.68 Å and 6 Rh (3 at 2.97 and 3 at 3.03 Å)", "Rh2": "5 Zn (1 at 2.56, 3 at 2.61 and 1 at 2.68 Å), 3 Sc at 2.65 Å and 6 Rh (3 at 3.03 and 3 at 3.11 Å)", "Zn1": "8 Rh (2 at 2.56 and 6 at 2.61 Å) and 6 Zn at 3.04 Å", "Zn2": "8 Rh at 2.58 to 2.68 Å, 3 Sc at 3.03 Å and 3 Zn at 3.04 Å"}, "lowest_mixture_of_other_formulas": [{"formula": "ScRh3Zn2", "space_group": "P-3m1", "share_of_atoms": 0.75, "formation_energy_eV_per_atom": -0.716, "structure_is_from": "OQMD"}, {"formula": "RhZn", "space_group": "Pm-3m", "share_of_atoms": 0.25, "formation_energy_eV_per_atom": -0.436, "structure_is_from": "the Materials Project"}], "energy_above_that_mixture_meV_per_atom": 3}, "structure": {"cell": {"a": 4.297, "c": 21.008}, "sites": [["Sc", "3a", 0, 0, 0], ["Rh", "6c", 0, 0, 0.1276], ["Rh", "6c", 0, 0, 0.3779], ["Zn", "3b", 0, 0, 0.5], ["Zn", "6c", 0, 0, 0.2503]], "relaxed_in": "r²SCAN", "before_relaxation": {"source": "a calculated one from the Alexandria database", "space_group": "R-3m", "cell": {"a": 4.347, "c": 21.226}, "sites": [["Sc", "3a", 0, 0, 0], ["Rh", "6c", 0, 0, 0.1275], ["Rh", "6c", 0, 0, 0.3777], ["Zn", "3b", 0, 0, 0.5], ["Zn", "6c", 0, 0, 0.2505]]}}, "notes_on_the_results": {"notes": ["The relaxed crystal is itself among the listed phases, one from Alexandria.", "No lower state came from starting with parallel spins."]}, "run_times": {"relaxation_and_ground_state": ["The learned potential PET-MAD, first guess at the structure, which DFT may not use (8 atoms): 18 s on 4 vCPUs (AMD EPYC).", "r²SCAN single point, 5 runs (8 atoms): from 6 s (256 k-points, light settings) to 13 s (864 k-points) on 4 vCPUs (AMD EPYC), summing to 50 s.", "r²SCAN relaxation (8 atoms, 392 k-points, 4 steps): 16 s on 4 vCPUs (AMD EPYC).", "r²SCAN single point with band energies (8 atoms, 500 k-points, bands at 213 k-points): 8 s on 16 vCPUs (AMD EPYC).", "Together these used 7.7 vCPU-minutes."]}}